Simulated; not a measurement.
{"title": "A matched pair for the selective deposition of Ru: Ru(tmm)(CO)₃, with BuSH as the inhibitor, on Ru(0001) and on hydroxylated cristobalite", "precursor": "Ru(tmm)(CO)₃ [tricarbonyl(trimethylenemethane)ruthenium]", "inhibitor": "BuSH [butanethiol]", "co-reactant": "H₂ [hydrogen]", "series": ["Selective deposition: Ru(tmm)(CO)₃ [tricarbonyl(trimethylenemethane)ruthenium], after BuSH [butanethiol], on two surfaces. The first is bare Ru(0001), and the second is each member in turn"], "method": "Plane-wave PAW DFT, on periodic slabs. Learned potentials quenched any glass and proposed the poses and paths, and r²SCAN+rVV10 refined the lowest, so it gives the structures, bond lengths and charges. The other functionals' energies are single points on those structures, with hybrids only where the slab has a gap. A lower pose or path may exist, and only a few sorts of first reaction were searched. On a layer those were up to three sorts at what is left of the surface, and one attack on the inhibitor.", "known_errors": "Such calculations failed our test of whether they predict a measured selectivity. A kinetic rule, which we fixed beforehand, turned their energies into a call of growth on one surface, on the other, or with no selectivity. It was right for 22 of 50 published cases (44%), where always saying “no selectivity” is right for 25. Of the 25 selective cases it got 6 and had 3 backwards, and it called 9 of the other 25 selective. Where all the functionals agreed it was right for 19 of 38. On 24 further cases it got 11, as does that same guess. This tests the slabs, the energies and that rule together, and says nothing of any one energy's accuracy. The simpler comparisons of rates that are given here weren't tested themselves, and neither they nor the methods' agreement should be read as a forecast of whether or where a film grows. Each surface is one small, ideal patch, which is taken to stay as it is. A rate is that of the most reactive site that was found, however scarce, so a face with few such sites can seem as reactive as one with many. Steps, grain boundaries, dirt, later reactions, the precursor's decomposition in the gas and the growth of nuclei are left out, so a ratio of first steps' rates isn't a film's selectivity. This method's transition states missed our check against measurements: r²SCAN+rVV10 put 18 of 19, mostly of small molecules on silicon and metals, lower against the gas than experiments do, and was off by 0.38 eV on average (76% of their mean size, or 3.7 decades in a rate at 250 °C), and rev-vdW-DF2 by 0.30 eV (59%). A second check judged r²SCAN+rVV10's mean errors by pass marks that we fixed beforehand. Its measurements are mostly of small molecules, and its desorptions mostly of weakly bound ones, near 200 K. The 55 free-energy barriers to desorption from metals were 22% off, mostly too high, which passes, but is no better than guessing one value for all (rev-vdW-DF2 was 30% off, mostly too low, and misses). Without Au and Ag r²SCAN+rVV10's error is 32%, which would miss. The 31 on bare oxides and graphite were 18% off, which passes (rev-vdW-DF2 was 29% off, and misses). The 20 prefactors of desorption were 1.5 decades off, mostly too high, which only just passes, but is no better than guessing one value for all. The 16 free-energy barriers to a first reaction on metals were 26% off, mostly too low, which misses (rev-vdW-DF2 was 26% off, mostly too low, and misses). The 14 free-energy barriers to a layer's decomposition on metals were 51% off, mostly too high, which misses, and is no better than guessing one value for all (rev-vdW-DF2 was 50% off, and misses). The worst was four times too high, in a perfect layer that left its fragments no free site, and 3 more layers gave no value. The 10 chances that a precursor reacts at a collision were 4.2 decades off, too high in 8, which misses, and is no better than guessing one value for all (rev-vdW-DF2 was 4.0 decades off, too high in 8, and misses). About half of those references are our estimates from the dose that saturates a face, whereas the calculation is for its best site. The 12 chances that H₂ or CH₄ reacts at a collision with a metal were 1.6 decades off, too high in 12, which passes (rev-vdW-DF2 was 1.0 decades off, too high in 10, and passes). The 43 full layers' densities were 27% off, which misses. On metals the outcome was right for 42 of 43 molecules that react on heating, and 18 of 27 that leave whole, which misses. Another 5 of its slowest cases hadn't ended. No rate was checked for a precursor of Mo, Ru or Hf, on a native oxide, or for any precursor on a layer.", "definitions": "Energies are electronic ones, in eV, with no zero-point term. A binding energy, a top and a reaction energy count from the surface and the molecule apart, and are negative where they lie lower. A reaction's top is its highest saddle, or what stands in for one, and its products may lie higher still. Its barrier is that top above the whole molecule's bound state, as it's given. No barrier was searched between that state and the gas or a path's start, so the desorption barrier is taken as the binding's size. A reaction's values are those of the site where its path was followed, and its product may lie lower at another. A table of the fastest reaction's rates takes each method's own fastest at each temperature. But on a layer each reaction's way in from the gas was followed too, and gives the top where it's the harder step. A layer's loss counts from the intact layer, with any co-reactant apart. It's that of one of the better-held molecules, so a weaker one may go sooner, and the last ones later. A method that has no value for it is given r²SCAN+rVV10's in the fates. Those and the uptakes are a freshly dosed layer's, before any co-reactant. A star marks what is bound to the surface, and ·H a molecule or ligand that has taken up a hydrogen.", "rates": {"about": "Rates are by transition-state theory, from each named method's energies on r²SCAN+rVV10's structures, with a value for each temperature. The spread is the range of the methods' logarithms. rev-vdW-DF2 and optB88-vdW are close kin, so their agreement shows little. Gases are ideal, with their translation, rigid rotation, symmetry number and spin. Calculated vibrations are r²SCAN+rVV10's harmonic ones, of the whole molecule and of the surface's light atoms that it engages. A small imaginary one counts as real, and any under 50 cm⁻¹ is raised to that. Estimated vibrations come from a rule of ours, which turns a gas's rigid motions into soft vibrations and is fitted to calculated ones, so their prefactors are only typical ones. On 919 calculated states, most of them outside that fit, it misses the free energy's thermal part by 12% on average (about 13-fold in a rate at 280 °C), and by far more with bulky ligands, so it's shifted to match a like calculated state where there is one. For a bulky precursor that is bonded or reacting on an insulator's layer, that shift instead comes from fits of ours to how tightly its structure is held, made on about 4,000 calculated states. With each face left out in turn, they miss those states' thermal part by 5% on average (about threefold in a rate at 250 °C). They're less sure in the most crowded states, and at a top that is no saddle. On a conductor's layer the same fits are used, and are less sure, since they were made on insulators. They're corrected there by half of their mean miss on the clean face, for that precursor or else for others. Every site is taken to cover 0.2 nm², to match the calculated one, to ignore its neighbours and to trap each molecule that strikes it while it's empty. Desorption follows from that by detailed balance. “At once” marks a constant over kT/h, about 10¹³ s⁻¹, where this theory fails and no spread is given. A reaction's rate is how fast an unreacted site is converted for good, if that were its only reaction. A product can fall back until its by-product leaves, or until a further step uses it up, which is assumed to take a second. Only the time that a site spends unreacted is counted, so a rate can exceed that step's. A layer's group that leaves as a molecule counts as lost only once it's in the gas. An H atom that splits off an arriving molecule on a metal is assumed not to return. The rate includes the wait for a molecule, so it can't exceed the collisions, and methods that all reach that limit may still differ on the barrier. Tunnelling, other conformers and a weakly bound molecule's free gliding are left out, so the spread isn't the whole error. These are single steps on an ideal face, and not rates of growth.", "celsius": [150, 250, 350], "pressures_Pa": {"precursor": 10, "inhibitor": 100, "co-reactant": 100}}, "surfaces": {"Ru(0001)": {"is": "bare Ru(0001)", "work_function_eV": {"r²SCAN+rVV10": 5.15}}, "hydroxylated cristobalite": {"is": "α-cristobalite SiO₂(101) with 4.9 single silanols per nm²", "slab's_band_edges_from_the_vacuum_eV": {"r²SCAN+rVV10": {"highest_filled": -8.31, "lowest_empty": -1.59}, "HSE06-D3(BJ)": {"highest_filled": -9.17, "lowest_empty": -1.4}}}}, "precursor_on_the_clean_surfaces": {"Ru(0001)": {"cell": "1.01 nm², 64 atoms before the gas, 3×3 k-points and 540 eV", "doubts": ["Some of these results are doubtful; see the notes after them."], "whole_molecule": {"held_by": "10 bonds between its C and the face's Ru, 3 bonds between its Ru and the face's Ru and 1 bond between its O and the face's Ru", "shortest_distances_Å": {"its C to the face's Ru": 2.0, "its Ru to the face's Ru": 2.66, "its O to the face's Ru": 2.19}, "its_most_stretched_bond": "Ru–C, by 61%", "bader_charge_of_the_bound_molecule_e": -1.39, "binding_energy_eV": {"r²SCAN+rVV10": -4.17, "rev-vdW-DF2": -3.54, "optB88-vdW": -3.2, "spread": "0.97 eV (23%)"}, "vibrations": "calculated", "desorption": {"log10_prefactor_per_second_at_250_C": 18.9, "log10_rate_constant_per_second": {"r²SCAN+rVV10": [-32.3, -22.5, -15.8], "rev-vdW-DF2": [-24.7, -16.3, -10.7], "optB88-vdW": [-20.7, -13.1, -8.0], "spread": [11.6, 9.4, 7.8]}}}, "fastest_reaction_by_r²SCAN+rVV10_at_250_C": {"equation": "Ru(tmm)(CO)₃ → C₇H₅O₃Ru* + H*, by C–H scission", "doubts": ["Its top is the highest structure on the lowest way through all that DFT's search calculated, and may be no true saddle.", "Some of these results are doubtful; see the notes after them."], "sort": "scission of one of its C–H bonds", "lengths_at_its_top_Å": {"C–H, parting": 1.57}, "bader_charge_of_the_gas's_atoms_at_its_end_e": -1.74, "reaction_energy_eV": {"r²SCAN+rVV10": -4.55, "rev-vdW-DF2": -3.88, "optB88-vdW": -3.49, "spread": "1.06 eV (23%)"}, "vibrations": "calculated", "log10_prefactor_per_second_at_250_C": 13.1, "notes_on_the_results": {"doubts": ["An approximate top stands in for its transition state, so its rate is rough."]}}, "other_reactions": [{"equation": "Ru(tmm)(CO)₃ → Ru(tmm)(CO)₂* + CO*", "doubts": ["Some of these results are doubtful; see the notes after them."], "r²SCAN+rVV10": {"reaction_energy_eV": -4.26}, "notes_on_the_results": {"doubts": ["At 250 °C its product mostly falls back.", "Its top has no imaginary vibration among the atoms that were moved, so it's very flat, or needs more of the face to move.", "Its reaction energy is that of a lower form of the product, to which no way was calculated."]}}], "notes_on_the_results": {"doubts": ["The bound molecule has a bond far longer than in the gas (Ru–C, by 61%), so it's only loosely called whole. Its binding, and the barriers that count from it, are those of a molecule that has already opened or partly come apart."]}}, "hydroxylated cristobalite": {"cell": "1.63 nm², 112 atoms before the gas, 1×1 k-points and 540 eV", "whole_molecule": {"held_by": "1 hydrogen bond between its O and the face's H", "shortest_distances_Å": {"its O to the face's H": 2.05}, "bader_charge_of_the_bound_molecule_e": 0.04, "binding_energy_eV": {"r²SCAN+rVV10": -0.59, "rev-vdW-DF2": -0.5, "optB88-vdW": -0.7, "HSE06-D3(BJ)": -0.66, "ωB97M-V": -0.59, "spread": "0.20 eV (34%)"}, "vibrations": "calculated", "desorption": {"log10_prefactor_per_second_at_250_C": 16.7, "log10_rate_constant_per_second": {"r²SCAN+rVV10": [11.0, 12.1, 12.8], "rev-vdW-DF2": [12.1, 13.0, "at once"], "optB88-vdW": [9.7, 11.0, 11.9], "HSE06-D3(BJ)": [10.3, 11.5, 12.3], "ωB97M-V": [11.0, 12.1, 12.8], "spread": [2.4, 2.0, null]}}}, "fastest_reaction_by_r²SCAN+rVV10_at_250_C": {"equation": "O–H* + Ru(tmm)(CO)₃ → O–Ru(CO)₃(tmm·H)*", "doubts": ["Some of these results are doubtful; see the notes after them."], "sort": "addition of the face's O–H to its tmm ligand and its Ru", "lengths_at_its_top_Å": {"O–H, parting": 0.99, "H–C, forming": 1.86, "Ru–O, forming": 2.68}, "bader_charge_of_the_gas's_atoms_at_its_end_e": 0.7, "reaction_energy_eV": {"r²SCAN+rVV10": -0.98, "rev-vdW-DF2": -0.81, "optB88-vdW": -1.1, "HSE06-D3(BJ)": -0.94, "ωB97M-V": -1.04, "spread": "0.29 eV (30%)"}, "vibrations": "calculated", "log10_prefactor_per_second_at_250_C": 11.6, "notes_on_the_results": {"doubts": ["Its saddle is very loose, or another motion's.", "Its reaction energy is that of a lower form of the product, to which no way was calculated."]}}, "other_reactions": [{"equation": "Ru(tmm)(CO)₃ → Ru(tmm)(CO)₂* + CO", "r²SCAN+rVV10": {"reaction_energy_with_the_by_product_in_the_gas_eV": 0.94}, "notes_on_the_results": {"doubts": ["A path with a saddle 0.43 eV lower was passed over, for its poorer product or its other stages."]}}]}}, "inhibitor_on_the_clean_surfaces": {"Ru(0001)": {"cell": "1.01 nm², 64 atoms before the gas, 3×3 k-points and 510 eV", "whole_molecule": {"held_by": "2 bonds between its S and the face's Ru", "shortest_distances_Å": {"its S to the face's Ru": 2.3}, "bader_charge_of_the_bound_molecule_e": -0.01, "binding_energy_eV": {"r²SCAN+rVV10": -2.08, "rev-vdW-DF2": -1.77, "optB88-vdW": -1.71, "spread": "0.37 eV (18%)"}, "vibrations": "calculated", "desorption": {"log10_prefactor_per_second_at_250_C": 18.3, "log10_rate_constant_per_second": {"r²SCAN+rVV10": [-5.8, -1.2, 1.9], "rev-vdW-DF2": [-2.1, 1.8, 4.5], "optB88-vdW": [-1.4, 2.4, 4.9], "spread": [4.4, 3.6, 3.0]}}}, "fastest_reaction_by_r²SCAN+rVV10_at_250_C": {"equation": "BuSH → SBu* + H*, by S–H scission", "sort": "scission of its S–H bond", "lengths_at_its_top_Å": {"S–H, parting": 1.4}, "bader_charge_of_the_gas's_atoms_at_its_end_e": -0.54, "reaction_energy_eV": {"r²SCAN+rVV10": -3.55, "rev-vdW-DF2": -3.14, "optB88-vdW": -3.02, "spread": "0.53 eV (15%)"}, "vibrations": "calculated", "log10_prefactor_per_second_at_250_C": 12.3}, "other_reactions": [{"equation": "BuSH → C₄H₉S* + H*, by C–H scission", "doubts": ["Some of these results are doubtful; see the notes after them."], "r²SCAN+rVV10": {"reaction_energy_eV": -2.51}, "notes_on_the_results": {"doubts": ["Its reaction energy is that of a lower form of the product, to which no way was calculated."]}}]}, "hydroxylated cristobalite": {"cell": "1.63 nm², 112 atoms before the gas, 1×1 k-points and 540 eV", "whole_molecule": {"held_by": "1 hydrogen bond between its S and the face's H and 1 hydrogen bond between its H and the face's O", "shortest_distances_Å": {"its S to the face's H": 2.18, "its H to the face's O": 2.29}, "bader_charge_of_the_bound_molecule_e": 0.07, "binding_energy_eV": {"r²SCAN+rVV10": -0.71, "rev-vdW-DF2": -0.65, "optB88-vdW": -0.83, "HSE06-D3(BJ)": -0.77, "ωB97M-V": -0.68, "spread": "0.18 eV (25%)"}, "vibrations": "calculated", "desorption": {"log10_prefactor_per_second_at_250_C": 17.5, "log10_rate_constant_per_second": {"r²SCAN+rVV10": [10.4, 11.8, 12.7], "rev-vdW-DF2": [11.1, 12.3, "at once"], "optB88-vdW": [9.0, 10.6, 11.7], "HSE06-D3(BJ)": [9.7, 11.2, 12.2], "ωB97M-V": [10.8, 12.1, 12.9], "spread": [2.1, 1.7, null]}}}, "fastest_reaction_by_r²SCAN+rVV10_at_250_C": {"equation": "OH* + BuSH → SBu* + H₂O", "sort": "condensation of its S–H with the face's O–H group", "lengths_at_its_top_Å": {"S–H, parting": 1.77, "Si–O, parting": 1.74, "H–O, forming": 1.1, "Si–S, forming": 2.57}, "reaction_energy_with_the_by_product_in_the_gas_eV": {"r²SCAN+rVV10": 0.31, "rev-vdW-DF2": 0.27, "optB88-vdW": 0.15, "HSE06-D3(BJ)": 0.12, "ωB97M-V": 0.28, "spread": "0.19 eV (61%)"}, "desorption_barrier_of_the_by_product_eV": "The products lie under 0.1 eV higher apart than where the path ended, which may be a strained state.", "vibrations": "calculated", "log10_prefactor_per_second_at_250_C": 11.7}, "other_reactions": [{"equation": "BuSH → SBu* + H*, by S–H scission, opening one of the face's Si–O bonds", "r²SCAN+rVV10": {"reaction_energy_eV": 0.96}, "notes_on_the_results": {"doubts": ["At 250 °C its product mostly falls back."]}}]}}, "inhibitor_layers": {"Ru(0001)": {"form": "a layer of C₄H₉S from BuSH, held by S–Ru bonds (BuSH → C₄H₉S* + ½ H₂)", "molecules_in_the_cell": 9, "molecules_per_nm2": 5.7, "height_Å": 7.7, "bonds_to_the_face": {"S–Ru": {"for_each_molecule": 2.8, "mean_Å": 2.37}}, "share_of_the_face_hidden_from_above": 0.99, "widest_opening_from_above_Å": 0.2, "widest_opening_with_one_missing_Å": 2.3, "energy_of_adding_the_first_eV": {"r²SCAN+rVV10": -2.93, "rev-vdW-DF2": -2.64, "optB88-vdW": -2.6, "spread": "0.33 eV (11%)"}, "loss_by_heat": {"equation": "C₄H₉S* → C₄H₉* + S*", "doubts": ["Some of these results are doubtful; see the notes after them."], "reaction_energy_eV": {"r²SCAN+rVV10": 0.16, "rev-vdW-DF2": 0.11, "optB88-vdW": 0.09, "spread": "0.07 eV (44%)"}, "vibrations": "calculated and estimated", "log10_rate_of_crossing_its_top_per_molecule_per_second": {"r²SCAN+rVV10": [4.7, 6.3, 7.4], "rev-vdW-DF2": [5.4, 6.8, 7.8], "optB88-vdW": [5.0, 6.5, 7.6], "spread": [0.7, 0.5, 0.4]}, "notes_on_the_results": {"doubts": ["By r²SCAN+rVV10 at 250 °C its product mostly falls back, so its rate of crossing is an upper limit on its decomposing by this path.", "In C₄H₉S* → C₄H₉* + S* nothing was followed to the gas. Its products were reached by no joined path, and may still lie far above their lowest places. So the molecule may decompose nearly as fast as it crosses that top.", "Its reaction energy is that of a lower form of the product, to which no way was calculated.", "The layer is crowded, in that its weakest molecule gains 1.0 eV less than a lone one in r²SCAN+rVV10. Any one molecule's loss can relieve that, so a fast loss may only thin the layer.", "Some states of C₄H₉S* → C₄H₈ + SH* were found at another of the layer's molecules than its first path, so the atoms that are listed for those may be a bystander's."]}}, "loss_by_H₂": {"equation": "C₄H₉S* + H₂ → BuSH + H*", "doubts": ["Some of these results are doubtful; see the notes after them."], "note": "In r²SCAN+rVV10 its top is crossed far faster than this, and the rate is set by the escape of what leaves.", "reaction_energy_with_the_by_product_adsorbed_eV": {"r²SCAN+rVV10": 0.46, "rev-vdW-DF2": 0.58, "optB88-vdW": 0.65, "spread": "0.19 eV (41%)"}, "reaction_energy_with_the_by_product_in_the_gas_eV": {"r²SCAN+rVV10": 1.57, "rev-vdW-DF2": 1.49, "optB88-vdW": 1.74, "spread": "0.25 eV (16%)"}, "vibrations": "calculated", "log10_rate_per_molecule_per_second": {"r²SCAN+rVV10": [-9.5, -5.2, -2.9], "rev-vdW-DF2": [-7.8, -4.5, -2.4], "optB88-vdW": [-10.8, -6.9, -4.3], "spread": [3.0, 2.4, 1.9]}, "notes_on_the_results": {"doubts": ["Another proposed path, which might be lower, came to nothing in DFT.", "A stretch of its way has no located saddle, and a higher one may lie there.", "Its saddle is very loose, or another motion's.", "This is of H₂'s binding. No bound state of the whole molecule was found.", "The layer is crowded, in that its weakest molecule gains 1.0 eV less than a lone one in r²SCAN+rVV10. Any one molecule's loss can relieve that, so a fast loss may only thin the layer."]}}}, "hydroxylated cristobalite": {"no_layer": "No layer was built, since by r²SCAN+rVV10 the whole molecule leaves within a second even at 100 °C, and no reaction that was found would leave a lasting product within an hour at 1 kPa and up to 400 °C."}}, "precursor_on_a_full_layer": {"Ru(0001)": {"note": "These take the layer as given, though r²SCAN+rVV10 doesn't show it to stay at 150 or 250 or 350 °C.", "whole_molecule": {"held_by": "no bond or hydrogen bond, going by distances", "shortest_distances_Å": {"its C to an inhibitor's H": 2.79}, "height_of_its_Ru_above_the_undisturbed_layer's_highest_heavy_atom_Å": 3.1, "bader_charge_of_the_bound_molecule_e": -0.01, "binding_energy_eV": {"r²SCAN+rVV10": -0.4, "rev-vdW-DF2": -0.31, "optB88-vdW": -0.5, "spread": "0.19 eV (48%)"}, "vibrations": "estimated", "desorption": {"log10_rate_constant_per_second": {"r²SCAN+rVV10": ["at once", "at once", "at once"], "rev-vdW-DF2": ["at once", "at once", "at once"], "optB88-vdW": [12.9, "at once", "at once"]}}}}}, "precursor_on_a_layer_with_one_molecule_missing": {"Ru(0001)": {"note": "These take the layer as given, though r²SCAN+rVV10 doesn't show it to stay at 150 or 250 or 350 °C.", "not_searched": ["The products of scission of its Ru–CO bond didn't keep their bonds as DFT relaxed them."], "whole_molecule": {"held_by": "no bond or hydrogen bond, going by distances", "shortest_distances_Å": {"its H to an inhibitor's H": 2.17}, "height_of_its_Ru_above_the_undisturbed_layer's_highest_heavy_atom_Å": 2.1, "bader_charge_of_the_bound_molecule_e": -0.01, "binding_energy_eV": {"r²SCAN+rVV10": -0.52, "rev-vdW-DF2": -0.46, "optB88-vdW": -0.69, "spread": "0.23 eV (44%)"}, "vibrations": "estimated", "desorption": {"log10_rate_constant_per_second": {"r²SCAN+rVV10": [12.7, "at once", "at once"], "rev-vdW-DF2": ["at once", "at once", "at once"], "optB88-vdW": [10.6, 12.0, 12.8]}}}, "fastest_reaction_by_r²SCAN+rVV10_at_250_C": {"equation": "Ru(tmm)(CO)₃ → C₇H₅O₃Ru* + H*, by C–H scission", "doubts": ["Some of these results are doubtful; see the notes after them."], "sort": "scission of one of its C–H bonds", "lengths_at_its_top_Å": {"C–H, parting": 1.51}, "reaction_energy_eV": {"r²SCAN+rVV10": -0.26, "rev-vdW-DF2": 0.15, "optB88-vdW": -0.02, "spread": "0.41 eV (158%)"}, "vibrations": "estimated", "log10_prefactor_per_second_at_250_C": 11.2, "notes_on_the_results": {"doubts": ["By r²SCAN+rVV10 at 250 °C its H could return within a second, so its rate holds only if that H is carried off.", "Its saddle wasn't followed down to the reactants and the products."]}}, "other_reactions": [{"doubts": ["Some of these results are doubtful; see the notes after them."], "r²SCAN+rVV10": {"reaction_energy_with_the_by_product_in_the_gas_eV": 0.19}, "notes_on_the_results": {"doubts": ["Its top is a constrained structure, and no saddle.", "Its top is a structure with its bonds held at the far end of the learned potential's path, which was still rising there.", "The path was still rising at its top, so the true one may be higher, unless that rise was only the springs' strain.", "In the learned potential its products didn't keep the equation's bonds while they lay together on the surface, so only their energy apart is given.", "Other bonds changed too, or an inhibitor was pushed up, and the energies include that."]}}]}}, "comparison": {"about": "These are calculated steps on ideal slabs, and no forecast of whether or where a film grows, even where the methods agree. A rule that we built on such steps called 22 of 50 published cases of selective deposition rightly (44%), where always saying “no selectivity” gets 25. What follows comes from the same states as the rates above. The precursor's uptake is how often an empty site gains it for at least a second. Where the bound molecule stays that long, every collision is assumed to count, less any that a calculated saddle before that state turns back. Otherwise it's the collisions times the chance of its likeliest reaction that leaves its central atom there. It has a range where a product can fall back or carry that atom off, or where the whole molecule, if it ignored its neighbours, would fill most sites but leaves within a second, as the further step that uses that state up takes a second or no time. Where r²SCAN+rVV10 has a by-product leave within that second, its calculated exit is the further step, and gives no range. By our own criterion the inhibitor stays where a lone molecule takes the layer's form within 100 s at 100 Pa, and then can't return to the gas within a second. A form that loses an H to a metal, or an acidic one to a bare metallic nitride's N or a metal's adsorbed O (whose hop to the metal is assumed), stays instead unless it's over 0.2 eV uphill in free energy, with that H adsorbed or gone as H₂ at 0.1 Pa, and always where we lack the H's energy. The layer is then taken to be complete, unless heat removes one of its molecules, or takes one over the top of a scission on a metal (other than a β hydrogen's), within a second, which may only thin it, and the precursor then has no rate. Nor has it where a form that wouldn't last crosses such a top, or loses one of two fragments other than H, sooner than it returns to the gas. Otherwise, where no form stays the surface is taken to be clean, though a few molecules may still break there, and where only another form does, whose layer wasn't calculated, the precursor has no rate. A layer is full by our own cut-off on what a further molecule gains, and a missing molecule's site is as it was before the inhibitor came. Further bonds, cross-links and reactions of a molecule's leftover ligands are left out, and only a few sorts of loss were searched. A form that has given off a by-product is assumed not to return, though on a hydroxylated oxide it might, by taking a neighbouring OH's proton.", "the_inhibitor's_fate": {"Ru(0001)": {"r²SCAN+rVV10": ["thins or decomposes", "thins or decomposes", "thins or decomposes"], "rev-vdW-DF2": ["thins or decomposes", "thins or decomposes", "thins or decomposes"], "optB88-vdW": ["thins or decomposes", "thins or decomposes", "thins or decomposes"]}, "hydroxylated cristobalite": {"r²SCAN+rVV10": ["reacts too slowly to stay", "reacts too slowly to stay", "reacts too slowly to stay"], "rev-vdW-DF2": ["reacts too slowly to stay", "reacts too slowly to stay", "reacts too slowly to stay"], "optB88-vdW": ["reacts too slowly to stay", "reacts too slowly to stay", "reacts too slowly to stay"], "HSE06-D3(BJ)": ["reacts too slowly to stay", "reacts too slowly to stay", "reacts too slowly to stay"], "ωB97M-V": ["reacts too slowly to stay", "reacts too slowly to stay", "reacts too slowly to stay"]}}, "log10_of_the_precursor's_uptake_on_Ru(0001)_over_that_on_hydroxylated cristobalite": {"without the inhibitor": {"r²SCAN+rVV10": [11.8, 10.6, "9.7 to 11.0"], "rev-vdW-DF2": [13.0, 11.7, "10.4 to 12.4"], "optB88-vdW": [10.1, 9.3, "8.5 to 10.0"], "spread": [2.9, 2.4, 2.4]}}, "at_250_C": {"the inhibitor": "By r²SCAN+rVV10, on Ru(0001) the inhibitor thins or decomposes, and on hydroxylated cristobalite it reacts too slowly to stay. On Ru(0001) heat breaks up a better-held molecule of the layer in very roughly 10^-6 s (C₄H₉S* → C₄H₉* + S*, +0.2 eV), though its fragments may rejoin. What that leaves can differ from the calculated gap.", "without the inhibitor": "By r²SCAN+rVV10, on Ru(0001) the precursor binds by 4.2 eV and stays, and is assumed to be taken up at every collision, which is an upper limit, as any barrier on its way in is left out. On Ru(0001) its bound state already has a bond far longer than in the gas, and so is partly reacted. On hydroxylated cristobalite the precursor is taken up by reacting (O–H* + Ru(tmm)(CO)₃ → O–Ru(CO)₃(tmm·H)*), at about 10^-6 s⁻¹. On hydroxylated cristobalite that reaction may have an easier way than the one that is given, so the rate may be too low. Its calculated uptake is at least tenfold faster on Ru(0001) by all 3 methods."}}, "run_times": {"about": "Measured hours of all the calculations that this pair draws on, most of which other records share. A card is a GPU.", "programs": ["dft", "dft", "PET-MAD-S 1.6.0", "dft-python", "simple-dftd3 1.7"], "r²SCAN+rVV10": {"core_hours": 2198.31}, "rev-vdW-DF2": {"core_hours": 305.68}, "optB88-vdW": {"core_hours": 306.96}, "HSE06-D3(BJ)": {"core_hours": 32.24}, "ωB97M-V": {"core_hours": 185.46, "card_hours": 0.01}, "searches, and other runs": {"core_hours": 1007.26, "card_hours": 0.28}}}